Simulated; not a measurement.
{"subject": "Segregation of Ru in place of Sc to the coincidence interface of Al3Sc(111) with Ta-terminated WC-type TaN(0001)", "series": ["Guests in place of Sc at the coincidence interface of Al3Sc(111) with Ta-terminated WC-type TaN(0001), in which the guest changes", "Ru in place of Sc at the interfaces of Al3Sc (L12), in which the other material or the faces that meet changes"], "method": "Plane-wave PAW r²SCAN, at a cutoff of 510 eV, with no spin–orbit coupling, zero-point energy or entropy. The periodic cell has 156 sites and one guest for every 0.87 nm² of the interface, 10.0 Å from its images. Its size is fixed, and its second interface, whose atoms are held, is 14.3 Å away across the Al3Sc. The learned potential PET-MAD proposed forms at the interface from 24 starts. r²SCAN relaxed 2 of those forms, mostly the likeliest to be lowest. The perfect crystal, in a cell of 108 sites, was searched likewise. Throughout, the perfect crystal included, the guest replaces one Sc atom. It may prefer another sort of site, which isn't compared here. A guest beside a vacancy wasn't tried, and a large one may lie lower there. Nor was it tried on the sites of the TaN or inside that, where it may lie lower. Relaxations ran to 0.015 eV/Å, looser than the program's default, on 4 k-points with a Gaussian smearing of 0.25 eV. Each energy is a single point on 27 k-points, at a smearing of 0.15 eV, with a search for lower electronic states, extrapolated to no smearing. In those the program solves a few k-points and interpolates to the rest, which isn't its default, and the search's trials take a coarser mesh. The other cells' meshes are about as dense. The other methods are such single points on r²SCAN's lowest structures, scaled to their own volume of Al3Sc: PBEsol (480 eV, lengths × 0.9961) and RPBE (480 eV, lengths × 1.0128). Neighbours are an element's atoms up to 1.25 times as far as its nearest. A segregation energy is a form's energy less that of the guest's lowest form in the perfect crystal, so a negative one means that the interface binds it. Whether the guest would dissolve or precipitate isn't tested.", "known_errors": "In our tests on 6 cases at interfaces, twice the area moved the lowest segregation energy by 0.04 eV on average (8% of the mean size, and at most 0.11 eV), and the change in the work of separation by 0.07 eV on average (8% of the mean size, and at most 0.18 eV). Harder searches on other potentials found a form over 0.05 eV lower, in the bulk or at the interface, in none of 20 random cases, and on the faces in 4 of 20. None of those tests had a compound wire or SiO2. ", "lab_check": "Too few measurements could be compared to pass or fail our segregation energies at interfaces. Against the only one, a loosely measured enthalpy at Al's interface with Al₂O₃, r²SCAN bound the guest too weakly, by 57% of the measured size.", "clean_interface": {"method": "r²SCAN", "surface_cells_of_wire_and_partner": [1, 4], "angle_between_their_shortest_lattice_vectors_deg": 0.0, "wire_strain_percent": 0, "partner_principal_strains_percent": [-1.6, -1.6], "wire_thickness_A": 14.3, "partner_thickness_A": 11.1, "wire_atoms_in_a_full_layer": 12, "wire_atoms_added_at_the_interface": 0, "wires_outer_layers": [{"atoms": 12, "spacing_from_the_partners_first_layer_A": 2.37}], "pairs_across_the_interface": {"Al-N": {"shortest_A": 3.78}, "Al-Ta": {"shortest_A": 2.82, "within_3.49_A": {"pairs_per_nm2": 31.1, "mean_A": 2.85}}, "Sc-N": {"shortest_A": 4.02}, "Sc-Ta": {"shortest_A": 3.06, "within_4.08_A": {"pairs_per_nm2": 10.4, "mean_A": 3.06}}}, "work_of_separation_J_m2": 4.36, "work_of_parting_one_layer_within_the_wire_J_m2": 2.73, "found_by": "learned potentials' searches over translations and the number of the wire's formula units, with the lowest forms relaxed in r²SCAN. The orientation and termination were chosen, and the interface was kept sharp."}, "in_the_perfect_crystal": [{"form": "in place of Sc", "r²SCAN": {"site_without_the_guest": {"neighbours": "12 Al at a mean 2.89 Å", "Voronoi_volume_A3": 17.1}, "guest_off_that_site_A": 0.52, "guest_to_neighbours_A": {"Al": [2.5, 2.5, 2.54, 2.75, 2.75, 2.81, 2.83, 2.87, 2.88]}, "guest_Voronoi_volume_A3": 15.7, "largest_move_of_the_host_A": 0.13, "guest_Bader_charge_e": -2.85}}], "at_the_interface": [{"form": "in place of Sc, 1.4 Å from the plane", "such_places_per_nm2": 3.46, "r²SCAN": {"site_without_the_guest": {"neighbours": "9 Al at a mean 2.88 Å and 3 Ta at a mean 3.06 Å", "Voronoi_volume_A3": 17.6}, "guest_to_neighbours_A": {"Al": [2.59, 2.59, 2.59, 2.81, 2.81, 2.81, 2.82, 2.82, 2.82], "Ta": [3.24, 3.24, 3.24]}, "guest_Voronoi_volume_A3": 16.1, "largest_move_of_the_host_A": 0.12, "guest_Bader_charge_e": -2.74, "segregation_energy_eV": -1.07}}, {"form": "in place of Sc, 3.6 Å from the plane", "such_places_per_nm2": 3.46, "r²SCAN": {"site_without_the_guest": {"neighbours": "12 Al at a mean 2.92 Å", "Voronoi_volume_A3": 17.5}, "guest_off_that_site_A": 0.46, "guest_to_neighbours_A": {"Al": [2.54, 2.54, 2.54, 2.8, 2.8, 2.81, 2.81, 2.82, 2.82]}, "guest_Voronoi_volume_A3": 16.1, "largest_move_of_the_host_A": 0.12, "guest_Bader_charge_e": -2.75, "segregation_energy_eV": -0.01}}], "lowest_form": {"segregation_energy_eV": {"r²SCAN": -1.07, "PBEsol": -1.0, "RPBE": -0.85}, "agreement": "The methods agree on the sign. In r²SCAN, PBEsol and RPBE the interface binds the guest. They span 0.22 eV, or 21% of the largest."}, "cohesion": {"method": "The cell is parted between its two materials by 13 Å of vacuum, with a dipole correction, and relaxed. The change in the work of separation is the guest's energy on the faces less that in its lowest form at the interface (Rice and Wang's measure), so a positive one strengthens it and a negative one embrittles it. This is ideal brittle parting, with no plasticity, and it matters only as far as the guest gathers there. r²SCAN relaxed 3 of the potential's forms on the faces. The two materials stay joined at the cell's second interface.", "lab_check": "This sort missed its lab check, of the sign of a guest's effect on adhesion. With the guest in the lowest form that counted on either face, r²SCAN (in some cases r²SCAN+rVV10) had the right sign in 12 of 13 cases where it lowers a measured adhesion, and in 6 of 11 where it raises one (3 of 11 before we found values on oxides' faces unsound, and stopped counting them). With the guest kept on the wire's face those were 9 of 13 and 9 of 11. Most of the measurements are loose, and a bare face can be far more reactive than a real one.", "doubts": ["Some of these results are doubtful; see the notes after them."], "with_the_guest_on_the_face_of_the_wire": {"form": "in place of Sc, 0.6 Å beneath the outermost plane of the face of Al3Sc, though open to the vacuum", "r²SCAN": {"site_without_the_guest": {"neighbours": "9 Al at a mean 2.88 Å"}, "guest_off_that_site_A": 0.44, "guest_to_neighbours_A": {"Al": [2.53, 2.53, 2.53, 2.87, 2.87, 2.87, 2.87, 2.87, 2.87]}, "largest_move_of_the_host_A": 0.11, "guest_Bader_charge_e": -2.63, "change_in_work_function_eV": -0.06, "segregation_energy_eV": -1.24}, "change_in_work_of_separation_eV_per_guest": {"r²SCAN": -0.17, "PBEsol": -0.19, "RPBE": -0.08}, "at_this_coverage": {"r²SCAN": {"J_m2": -0.03, "percent_of_the_clean_work": -0.7}}, "agreement": "The methods agree on the sign. In r²SCAN, PBEsol and RPBE it lowers the work of separation of the interface. They span 0.11 eV, or 58% of the largest."}, "with_the_guest_on_the_face_of_the_other_material": {"form": "1.9 Å beyond the outermost plane of the face of TaN, with one Sc site left empty on the other face", "r²SCAN": {"site_without_the_guest": {"neighbours": "9 Al at a mean 2.88 Å"}, "guest_to_neighbours_A": {"Ta": [2.48, 2.48, 2.48], "N": [3.32]}, "largest_move_of_the_host_A": 0.14, "guest_Bader_charge_e": -0.87, "change_in_work_function_eV": -0.57, "segregation_energy_eV": 0.73}, "change_in_work_of_separation_eV_per_guest": {"r²SCAN": 1.81, "PBEsol": 1.99, "RPBE": 1.52}, "at_this_coverage": {"r²SCAN": {"J_m2": 0.33, "percent_of_the_clean_work": 7.7}}, "agreement": "The methods agree on the sign. In r²SCAN, PBEsol and RPBE it raises the work of this parting, which isn't the easiest. They span 0.47 eV, or 24% of the largest."}, "notes_on_the_results": {"doubts": ["In r²SCAN, on the faces, the cell without the guest is magnetic, which may be an artefact.", "The clean Al3Sc parts more easily within itself, so this isn't where the joint would break, and its own atoms may also gain by staying on the other face."]}}, "structure": {"about": "The lowest form at the interface, relaxed in r²SCAN, in Å, from the guest outwards. The interface is normal to z.", "cell": [[8.669, 5.005, 0.0], [-8.669, 5.005, 0.0], [-2.89, 1.668, 25.415]], "atoms": "Ru 0.00 0.00 0.00; Al -1.44 -0.83 -1.98; Al 1.45 -0.83 -1.98; Al 0.00 1.67 -1.98; Al -1.40 -2.39 0.47; Al 1.40 -2.39 0.47; Al -2.77 -0.01 0.47; Al 2.78 -0.01 0.47; Al -1.38 2.41 0.47; Al 1.38 2.41 0.47; Ta 0.00 -1.64 2.79; Ta -1.42 0.83 2.79; Ta 1.42 0.83 2.79; Sc 0.00 -3.35 -2.00; Sc -2.90 1.68 -2.00; Sc 2.91 1.68 -2.00; N 0.00 0.00 4.27; Ta -2.92 -1.68 2.74; Ta 2.92 -1.68 2.74; Ta 0.00 3.38 2.74; Al 0.00 -1.66 -4.36; Al -1.44 0.84 -4.36; Al 1.45 0.84 -4.36; Al -2.88 -3.30 -2.01; Al 2.89 -3.30 -2.01; Al -4.30 -0.84 -2.01; Al 4.31 -0.84 -2.01; Al 1.42 4.16 -2.01; Al -4.28 2.48 0.47; Al 4.29 2.48 0.47; N -1.45 -2.49 4.25; N 1.45 -2.49 4.25; N -2.88 0.00 4.25; N 2.88 0.00 4.25; N 1.43 2.50 4.25; N -1.43 2.50 4.25; Ta -1.45 -4.14 2.79; Ta -4.31 0.82 2.79; Ta 4.32 0.82 2.79; Ta -2.86 3.33 2.79; Ta 2.86 3.33 2.79; Sc -2.88 -1.66 -4.37; Sc 2.88 -1.66 -4.37; Sc 0.00 3.33 -4.37; Sc -5.78 0.00 0.25; Sc 5.78 0.00 0.25; Ta 0.00 -1.66 5.69; Ta -1.44 0.84 5.69; Ta 1.45 0.84 5.69; Al -1.44 -4.17 -4.38; Al 1.44 -4.17 -4.38; Al -4.34 0.84 -4.38; Al 4.34 0.84 -4.38; N -4.32 2.50 4.24; N 4.33 2.50 4.24; Ta -2.89 -1.66 5.68; Ta 2.89 -1.66 5.68; Ta 0.00 3.34 5.68; Sc 0.00 0.00 -6.75; N 0.00 0.00 7.14; N -5.78 0.00 4.25; N 5.78 0.00 4.25; Ta -1.44 -4.16 5.69; Ta -4.33 0.84 5.69; Ta 4.33 0.84 5.69; Ta -2.89 3.34 5.69; Al -1.44 -2.50 -6.74; Al 1.44 -2.50 -6.74; Al -1.45 2.50 -6.74; Al -2.89 0.01 -6.74; Al 1.45 2.50 -6.74; Al 2.89 0.01 -6.74; Al -5.77 -1.66 -4.38; Al 5.77 -1.66 -4.38; Al 7.25 -0.85 -2.01; N -1.45 -2.50 7.14; N 1.45 -2.50 7.14; N -2.89 0.00 7.14; N 2.89 0.00 7.14; N -1.44 2.51 7.14; N 1.44 2.51 7.14; Ta -7.22 0.87 2.79; Ta -5.78 -1.66 5.69; Al 0.00 -5.00 -6.74; Al 4.33 2.50 -6.74; Al 4.34 -2.50 -6.74; Al -8.67 0.06 0.47; N -4.33 -2.50 7.14; N -4.33 2.51 7.14; Ta 0.00 -1.66 8.59; Ta -1.44 0.84 8.59; Ta 1.45 0.84 8.59; Sc -5.78 0.00 -6.76; Sc 5.78 0.00 -6.76; N -5.78 0.00 7.14; N 5.78 0.00 7.14; Ta -2.89 -1.66 8.60; Ta 2.89 -1.66 8.60; Ta 0.00 3.34 8.60; Ta -7.22 0.84 5.69; Al -1.43 -0.82 -9.11; Al 0.00 1.65 -9.11; Al 1.43 -0.82 -9.12; N -8.67 0.01 4.24; Ta -1.44 -4.17 8.59; Ta -4.33 0.84 8.59; Ta 4.34 0.84 8.59; Ta -2.89 3.34 8.59; Sc 0.00 -3.33 -9.14; Sc -2.89 1.67 -9.14; Sc 2.89 1.67 -9.14; N 0.00 0.00 10.03; Al 2.89 -3.36 -9.12; Al 4.35 -0.82 -9.12; Al -4.35 -0.82 -9.12; N -1.45 -2.49 10.03; N 1.45 -2.49 10.03; N -2.89 0.00 10.03; N 2.89 0.00 10.03; N -1.44 2.51 10.03; N 1.44 2.51 10.03; Ta -5.78 -1.66 8.59; Al 5.78 1.65 -9.12; N -4.33 -2.49 10.03; N 0.00 5.00 10.03; N -4.34 2.51 10.03; N -8.67 0.00 7.14; Ta -7.22 0.84 8.59; N -5.78 0.00 10.03; N 5.78 0.00 10.03; Ta 0.00 -1.67 11.49; Ta -1.45 0.84 11.49; Ta 1.45 0.84 11.49; Al -7.20 -0.82 -9.12; Al 7.21 -0.82 -9.12; Al 0.00 -1.60 -11.60; Al -1.39 0.80 -11.60; Al 1.39 0.80 -11.60; Sc -2.89 -1.67 -11.41; Sc 2.89 -1.67 -11.41; Sc 0.00 3.34 -11.41; Ta -2.89 -1.66 11.54; Ta 2.89 -1.66 11.54; Ta 0.00 3.34 11.54; Ta -1.44 -4.17 11.49; Ta -4.33 0.84 11.49; Ta 4.33 0.84 11.49; Ta -2.89 3.34 11.49; Al 1.50 -4.20 -11.60; Al -4.39 0.80 -11.60; Al 4.39 0.80 -11.60; Ta -5.78 -1.67 11.49; Al -5.78 -1.60 -11.60; Al 5.78 -1.60 -11.60; Ta -7.23 0.84 11.49; Al 7.17 0.80 -11.60"}, "run_times": ["relaxations with the learned potential PET-MAD, which propose the guest's sites, 3 runs (108 to 156 atoms): 69 to 143 s each on 16 vCPUs (AMD EPYC, Intel Xeon).", "r²SCAN relaxation, 11 runs (108 to 156 atoms): 79 to 1,288 s each on 8 vCPUs (AMD EPYC, Intel Xeon).", "r²SCAN single point, with a search for lower electronic states, in the DFT code, 2 runs (108 atoms): 355 to 1,092 s each on 8 vCPUs (AMD EPYC, Intel Xeon).", "PBEsol stresses of the perfect crystal, for its lattice, in the DFT code (4 atoms): 5 s on 16 vCPUs (AMD EPYC).", "PBEsol single point, with a search for lower electronic states, in the DFT code, 2 runs (108 atoms): 122 to 137 s each on 8 vCPUs (AMD EPYC).", "RPBE stresses of the perfect crystal, for its lattice, in the DFT code (4 atoms): 5 s on 16 vCPUs (AMD EPYC).", "RPBE single point, with a search for lower electronic states, in the DFT code, 2 runs (108 atoms): 84 to 166 s each on 8 vCPUs (AMD EPYC).", "r²SCAN single point, with a search for lower electronic states, in the DFT code, 3 runs (156 atoms): 800 to 2,255 s each on 16 vCPUs (AMD EPYC, Intel Xeon).", "PBEsol single point, with a search for lower electronic states, in the DFT code, 2 runs (156 atoms): 419 to 716 s each on 16 vCPUs (AMD EPYC, Intel Xeon).", "RPBE single point, with a search for lower electronic states, in the DFT code, 2 runs (156 atoms): 435 to 567 s each on 16 vCPUs (AMD EPYC).", "r²SCAN single point, with a search for lower electronic states, in the DFT code (156 atoms): 251 s on one H200.", "r²SCAN single point, with a search for lower electronic states, in the DFT code, 2 runs (156 atoms): 106 to 309 s each on one H100.", "PBEsol single point, with a search for lower electronic states, in the DFT code, 2 runs (156 atoms): 44 to 54 s each on one H100.", "PBEsol single point, with a search for lower electronic states, in the DFT code (156 atoms): 45 s on one H200.", "RPBE single point, with a search for lower electronic states, in the DFT code, 2 runs (156 atoms): 37 to 46 s each on one H100.", "RPBE single point, with a search for lower electronic states, in the DFT code (156 atoms): 47 s on one H200."]}